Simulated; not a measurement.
{"formula": "Cs2SnPoSe2", "space_group": "C2/m", "property": "Mössbauer parameters", "of": {"nucleus": "119Sn"}, "method": {"name": "r²SCAN+rVV10", "program": "dft", "known_error": "In our tests its isomer shifts missed 27 measured ones by 0.12 mm/s on average, and its splittings were typically a quarter off, and too large for tin(II)."}, "notes": ["The parameters are for atoms at rest. Velocities are for the γ ray of 23.87 keV. The splitting has the sign of eQVzz, for the excited level's tabulated quadrupole moment Q of −132 mb (Stone, IAEA, INDC(NDS)-0833, 2021).", "The isomer shift is against CaSnO₃ or SnO₂, from the density at the nucleus by a straight line that is fitted to the measured shifts of 27 sites. How well it ranks similar crystals hasn't been tested.", "Spin–orbit coupling is left out, which can move the gradients at and beside Sn and Po. In our tests it moved some heavy elements' by next to nothing, and Bi's in Bi₂Se₃ by over half.", "The remaining notes are on the crystal's structure and ground state.", "Nearly all the compounds of Po from which the hull is built are copies of like elements' compounds, so a missing competing phase is likelier than usual.", "Without spin–orbit coupling, the gap in r²SCAN+rVV10 of a compound of Pb, Bi or Po can be far wider than the real one, as it is in PbTe and Bi₂Te₃.", "With spin–orbit coupling a gap in r²SCAN+rVV10 is usually too narrow, so it needn't be nearer the real one than the gap without."], "values": {"sites": {"Sn": {"isomer_shift_mm_per_s": 1.7, "quadrupole_splitting_mm_per_s": 1.22, "Vzz_1e21_V_per_m2": -13.5, "asymmetry": 0.74, "Vzz_axis": "at 30° to its shortest bond (to Se)"}}}, "structure": {"cell": {"a": 14.533, "b": 7.658, "c": 10.772, "beta": 123.2}, "sites": [["Cs", "4i", 0.0811, 0, 0.3622], ["Cs", "4i", 0.2723, 0, 0.1396], ["Sn", "4i", 0.3844, 0, 0.8106], ["Po", "4i", 0.4096, 0, 0.5718], ["Se", "4g", 0, 0.2488, 0], ["Se", "4i", 0.1973, 0, 0.7631]], "relaxed_in": "r²SCAN+rVV10", "starting_structure": "a guess, made by putting other elements into another crystal's structure, with its cell estimated from like compounds, by learned potentials and a fit to DFT's volumes"}, "ground_state": {"method": "r²SCAN+rVV10", "program": "dft", "energy_above_hull_meV_per_atom": 11, "magnetic_order": "none"}, "notes_on_the_results": {"notes": ["By Löwdin's projections, Sn's valence shell holds 1.29 s and 2.12 p electrons, of which the p orbital along the axis of Vzz holds 0.77 electrons, and the two across it 0.68 each on average. These counts move charge from anions to cations, so they compare only between sites with like neighbours, and to about 0.03 electron. In our tests an imbalance of under 0.2 electron followed the gradient poorly. In a few test crystals an s electron was worth about +3.6 mm/s of shift, and a p electron −0.4."]}, "run_times": {"this_property": ["r²SCAN+rVV10 single point with electric field gradients (12 atoms, 100 k-points): 19 s on 16 vCPUs (Intel Xeon).", "r²SCAN+rVV10 single point (12 atoms, 100 k-points): 38 s on 16 vCPUs (Intel Xeon).", "Together these used 15 vCPU-minutes."]}}